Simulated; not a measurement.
{"formula": "VCo3Zn2", "space_group": "Cmmm", "property": "magnetic moments under pressure", "method": {"name": "r²SCAN, from cells of slightly less and more volume with the shape and atoms relaxed, at 0 K", "program": "dft", "known_error": "In our tests of r²SCAN on three strongly magnetic metals, the net moment's fall with pressure was within 12% of the measured one in two of them, but three times too small in YFe₂, and in 29 crystals whose d ln m/d ln V was 1 or more, another meta-GGA found no magnetic order in half, and typically differed by a factor of two in the rest."}, "notes": ["The remaining notes are on the crystal's structure and ground state.", "r²SCAN puts the magnetic metals Cr, Fe and Co too low in energy beside many of their compounds, so one that has been made can seem unstable, most of all where that element is among its competing phases.", "r²SCAN can give a metal moments that are too large, or that the real one lacks, and can choose the wrong order."], "structure": {"cell": {"a": 4.086, "b": 12.275, "c": 5.594}, "sites": [["V", "4i", 0, 0.1607, 0], ["Co", "4k", 0, 0, 0.2478], ["Co", "8n", 0, 0.3284, 0.2381], ["Zn", "2b", 0.5, 0, 0], ["Zn", "2c", 0.5, 0, 0.5], ["Zn", "4j", 0, 0.1668, 0.5]], "relaxed_in": "r²SCAN", "starting_structure": "a calculated one from the Alexandria database"}, "values": {"log_moment_slope_with_log_volume": 2.18, "hydrostatic_bulk_modulus_GPa": 164}, "ground_state": {"method": "r²SCAN", "program": "dft", "energy_above_hull_meV_per_atom": 34, "magnetic_order": "antiferromagnetic"}, "notes_on_the_results": {"notes": ["With 2% less and more volume (steps of 0.02 in ln V), and the shape and atoms relaxed, in the same magnetic order, the pressure changes by +3.44 and −3.11 GPa, which is a bulk modulus of 164 GPa. Each 1% of volume changes a by 0.32%, b by 0.33% and c by 0.35%.", "The integral of the spin density's size, which is 0.71 μB per atom, changes by −4.47% when squeezed and by +4.27% when stretched, so d ln m/d ln V is 2.18."]}, "run_times": {"this_property": ["r²SCAN relaxation in a fixed cell, 8 runs (12 atoms, 576 k-points, spin-polarised): from 29 s (3 steps) to 2.1 min (4 steps) on 16 vCPUs, summing to 11 min."]}}